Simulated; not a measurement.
{"formula": "BaCaCdP2", "space_group": "Cmc2_1", "property": "orbital make-up of the electronic states", "method": {"name": "r²SCAN+rVV10, with Löwdin's projections of the states", "program": "our DFT code", "known_error": "In our tests on 61 crystals, our DFT code and VASP agreed within 0.05 eV on a centre and 1 point on a share nine times in ten, but another choice of orbitals often changes a share by 10 to 60% of itself, and typically moves a centre by 0.1 eV, or by 0.3 for an early metal's d and 0.7 for a metal's p."}, "notes": ["Our DFT code projects the states on free atoms' orbitals, made orthogonal by Löwdin's method, and our own script averages over energy, so counts and shares are approximate.", "A shell's centre is the mean energy of the middle 80% of its filled states, over all its element's atoms, and its marks are the means around their 10% and 90% points. Its count includes its share of the bonds, so a formally empty shell has one too.", "In our tests against measurement (in arXiv:1505.05245 and arXiv:2007.11150), r²SCAN put the d states of Zn and Cd 1.6 to 3.2 eV too high.", "Energies are from the valence-band top, and states are counted down to −17 eV. A shell may have gaps between its marks, so its centre is a mean and needn't be a level. Weight in a distant band can pull a mark far out, and the centre too.", "The shares of the highest filled and the lowest empty state are means over any states that are degenerate with them. Those within 0.3 eV can differ, since a flatter band nearby can outweigh that state.", "The rest of the states lies in shells that aren't named, such as most elements' outer s, or in no orbital, as between the atoms. Most metals' empty p shells aren't projected on, so their neighbours' counts and shares take in part of that weight.", "The empty d shells of Ba and Ca are projected on for the shares, and not for the counts.", "The d shells of Ba and Ca are wide enough to take in part of the neighbours' states, so their weight in the filled states can be too high.", "These states are calculated without spin–orbit coupling, which would split Ba 5p.", "The remaining notes are on the crystal's structure and ground state.", "The gap in r²SCAN+rVV10 is typically 20 to 30% too narrow, by our tests."], "values": {"filled_shells": {"Ba 5p": {"electrons_per_atom": 6.0, "centre_eV": -13.19, "lower_mark_eV": -13.4, "upper_mark_eV": -12.5}, "Cd 4d": {"electrons_per_atom": 10.0, "centre_eV": -8.57, "lower_mark_eV": -9.4, "upper_mark_eV": -7.9}, "P 3p": {"electrons_per_atom": 4.8, "centre_eV": -1.68, "lower_mark_eV": -3.8, "upper_mark_eV": -0.7}}, "shares_within_0.3_eV_of_the_valence_band_top_percent": {"P 3p": 83, "Ba 5d": 6, "Ca 3d": 5, "Cd 4d": 2, "the rest": 4}, "shares_within_0.3_eV_of_the_conduction_band_bottom_percent": {"Ba 5d": 49, "Ca 3d": 27, "P 3p": 8, "Cd 4d": 1, "the rest": 14}, "shares_of_the_highest_filled_state_percent": {"P 3p": 90, "Ca 3d": 3, "Cd 4d": 2, "Ba 5d": 1, "the rest": 3}, "shares_of_the_lowest_empty_state_percent": {"Ba 5d": 45, "Ca 3d": 33, "P 3p": 7, "Cd 4d": 1, "the rest": 14}}, "structure": {"cell": {"a": 4.326, "b": 17.38, "c": 6.975}, "sites": [["Ba", "4a", 0, 0.1985, 0], ["Ca", "4a", 0, 0.0276, 0.308], ["Cd", "4a", 0, 0.4055, 0.1407], ["P", "4a", 0, 0.1661, 0.5337], ["P", "4a", 0, 0.4455, 0.5176]], "relaxed_in": "r²SCAN+rVV10", "starting_structure": "a calculated one from the Open Quantum Materials Database"}, "ground_state": {"method": "r²SCAN+rVV10", "program": "our DFT code", "energy_above_hull_meV_per_atom": 0, "magnetic_order": "none"}, "notes_on_the_results": {"notes": ["The highest energy at which Ba 5p holds most of the states is −12.90 eV, and the next band begins 2.50 eV above that."]}, "run_times": {"this_property": ["Our DFT code, r²SCAN+rVV10 single point with density of states, 2 runs (10 atoms, 144 k-points, 1,352-point k-mesh for the density of states): 90 s to 1.9 min each on 16 vCPUs (Intel Xeon).", "Of these, the runs added for the analysis of the shells (methods run: r²SCAN+rVV10) used 30 vCPU-minutes.", "Of these, the runs added for the analysis of the band edges (methods run: r²SCAN+rVV10) used 24 vCPU-minutes.", "A calculation may also rest on runs that weren't added for it."]}}